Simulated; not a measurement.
{"formula": "MgFe4Sn6", "space_group": "I-42m", "property": "electric field gradients and quadrupole couplings", "method": {"name": "r²SCAN", "program": "dft", "known_error": "In our tests on 74 crystals, none a known magnet or with a U, 83 quadrupole couplings lay typically 10% from the measured ones, but small ones can be far off, and in four salts with nearly degenerate d orbitals Fe's Mössbauer splittings were mostly 1.6 to 3 times too large."}, "notes": ["The gradients are for atoms at rest. Vzz is the tensor's principal value of largest size. A coupling is the size of eQVzz/h, for the isotope's tabulated quadrupole moment Q (Stone, IAEA, INDC(NDS)-0833, 2021). A site's number counts its element's sites in the structure's order.", "Spin–orbit coupling is left out, which can move the gradients at and beside Sn. In our tests it moved some heavy elements' by next to nothing, and Bi's in Bi₂Se₃ by over half.", "The gradients are those of the magnetic state, whose order, uneven filling of the orbitals or slight distortion can give a site a gradient or an asymmetry that the structure's symmetry forbids. Where it makes a site's atoms differ, the largest is given. An NQR line leaves out the hyperfine field of that order, which would split it.", "The remaining notes are on the crystal's structure and ground state.", "r²SCAN puts the magnetic metals Cr, Fe and Co too low in energy beside many of their compounds, so one that has been made can seem unstable, most of all where that element is among its competing phases. r²SCAN puts grey tin, the reference for Sn, about 0.1 eV per atom too far below white tin, the metal (against the real difference in Mehl et al., arXiv:2010.07168). So a metal's formation energy can be about 0.1 eV too high for each Sn atom, as our fit to measured intermetallics also finds, with a wide scatter. That changes its energy above the hull only where elemental Sn is a competing phase.", "r²SCAN can give a metal moments that are too large, or that the real one lacks, and can choose the wrong order."], "caution": "Some of these results are doubtful; see the notes after them.", "values": {"sites": {"Mg": {"Vzz_1e21_V_per_m2": 0.19, "asymmetry": 0.89, "Vzz_axis": "along c", "isotope": "25Mg", "quadrupole_coupling_size_MHz": 0.928, "highest_NQR_line_MHz": 0.25}, "Fe": {"Vzz_1e21_V_per_m2": -2.03, "asymmetry": 0.85}, "Sn1": {"Vzz_1e21_V_per_m2": -24.3, "asymmetry": 0.88}, "Sn2": {"Vzz_1e21_V_per_m2": -21.5, "asymmetry": 0.15}}}, "structure": {"cell": {"a": 6.72, "c": 9.66}, "sites": [["Mg", "2a", 0, 0, 0], ["Fe", "8i", 0.1601, 0.1601, 0.4343], ["Sn", "4c", 0, 0.5, 0], ["Sn", "8i", 0.1689, 0.1689, 0.7244]], "relaxed_in": "r²SCAN", "starting_structure": "a calculated one from the Open Quantum Materials Database"}, "ground_state": {"method": "r²SCAN", "program": "dft", "energy_above_hull_meV_per_atom": 172, "magnetic_order": "antiferromagnetic"}, "notes_on_the_results": {"notes": ["At Fe, Sn1 and Sn2, a coarser mesh of k-points may change the gradient by up to a quarter, or by 0.04 × 10²¹ V/m² where it is small.", "Where the asymmetry is near 1, Vzz's sign and axis say little.", "The remaining notes are on the crystal's structure and ground state.", "In its magnetic order, a distortion strains the crystal by up to 0.3% and shifts atoms by up to 0.02 Å, which is averaged out in the structure that is given."]}, "run_times": {"this_property": ["r²SCAN single point with electric field gradients, 2 runs (22 atoms, spin-polarised): 1.8 min (216 k-points) and 3.8 min (500 k-points) on 16 vCPUs."]}}